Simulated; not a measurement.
{"material": "amorphous Sb₄₀As₂₁Si₉Se₃₀", "nominal_atomic_percent": {"As": 21.0, "Sb": 40.0, "Se": 30.0, "Si": 9.0}, "how_its_cells_were_made": "A learned potential (a NEP) cooled 6 melts of about 100 atoms (starting temperature 1200 K) at 0.7 K/ps, under 0.3 GPa, and another, PET-MAD, annealed them. VASP, in r²SCAN+rVV10 without spin, then relaxed each glass's atoms and volume at 0 K. The melts were cooled under a load, which was chosen to bring six trial glasses near their measured densities. So fast a quench leaves more disorder than a real glass has, and the composition may really crystallise or unmix.", "cell": "Number 4 of 6. One cell's values scatter about the glass's.", "atoms_in_the_cell": {"As": 21, "Sb": 41, "Se": 31, "Si": 9}, "structure": {"method": "A learned potential's quench, last relaxed in r²SCAN+rVV10 by our DFT code.", "cubic_cell_side_angstrom": 14.56, "positions_angstrom": {"As": [[9.79, 2.87, 3.57], [13.06, 9.57, 3.63], [1.3, 0.58, 11.9], [11.07, 12.78, 13.12], [3.21, 2.13, 12.09], [7.62, 6.57, 9.21], [3.52, 13.91, 6.5], [14.5, 12.24, 6.81], [1.42, 13.99, 7.81], [9.03, 8.86, 2.51], [13.62, 11.05, 1.77], [4.89, 0.59, 3.4], [1.09, 11.34, 10.51], [3.61, 4.1, 2.8], [9.54, 14.17, 14.41], [4.6, 3.17, 0.77], [3.97, 6.44, 2.29], [7.41, 6.14, 4.72], [10.88, 4.88, 0.79], [3.49, 1.04, 1.43], [6.54, 9.53, 5.49]], "Sb": [[5.26, 2.98, 4.56], [5.6, 13.1, 7.94], [5.06, 6.67, 12.95], [1.7, 10.37, 2.04], [11.42, 6.47, 13.08], [1.4, 13.42, 13.99], [11.8, 2.7, 14.03], [8.17, 9.13, 8.87], [10.14, 9.65, 10.88], [3.55, 11.58, 0.17], [13.41, 11.98, 9.23], [12.65, 9.18, 9.31], [6.72, 6.4, 2.18], [2.14, 4.17, 10.56], [1.48, 10.12, 6.65], [9.86, 10.53, 14.11], [10.07, 12.55, 10.61], [2.87, 2.53, 6.2], [5.91, 9.91, 10.52], [6.99, 12.19, 5.5], [7.14, 12.19, 2.36], [9.08, 2.08, 13.44], [11.45, 10.88, 5.32], [12.1, 7.47, 2.16], [3.28, 8.16, 4.24], [2.6, 13.48, 10.22], [10.09, 5.76, 8.51], [0.4, 7.93, 4.84], [1.02, 9.05, 13.68], [2.06, 13.02, 3.09], [4.61, 7.36, 10.16], [13.78, 13.25, 3.3], [12.21, 3.89, 3.04], [8.98, 8.43, 5.17], [9.94, 11.41, 2.42], [14.29, 11.47, 12.76], [6.38, 9.34, 2.79], [3.42, 11.65, 5.15], [1.88, 8.52, 9.65], [7.13, 0.61, 1.94], [8.2, 3.37, 1.45]], "Se": [[0.96, 6.31, 8.46], [0.72, 1.73, 4.17], [12.39, 3.49, 8.16], [6.35, 4.49, 12.13], [4.13, 4.12, 8.14], [13.85, 0.04, 1.06], [9.9, 4.33, 10.74], [9.04, 12.23, 7.23], [11.55, 0.3, 6.55], [8.82, 6.95, 13.21], [7.21, 11.26, 14.22], [12.55, 0.83, 10.39], [11.44, 5.94, 4.73], [3.42, 9.77, 12.87], [5.97, 0.25, 14.11], [14.17, 4.14, 11.61], [1.66, 4.72, 5.46], [7.56, 13.23, 11.12], [4.52, 10.81, 8.5], [2.63, 5.74, 13.29], [12.09, 8.83, 6.85], [0.21, 7.81, 11.56], [1.17, 2.36, 8.94], [9.17, 1.15, 8.96], [14.5, 6.61, 2.33], [11.79, 1.29, 1.68], [12.34, 8.62, 14.25], [4.14, 7.39, 6.61], [9.08, 3.97, 6.89], [0.75, 3.27, 0.53], [7.76, 0.69, 5.53]], "Si": [[2.74, 3.53, 13.94], [7.6, 13.39, 13.38], [11.37, 1.46, 8.51], [2.76, 5.69, 7.19], [8.16, 5.7, 11.37], [1.83, 2.44, 2.41], [13.72, 2.76, 9.9], [9.39, 4.87, 4.8], [9.29, 14.54, 6.96]]}}, "density": {"method": "The volume that VASP's r²SCAN+rVV10 gave after the learned potential's quench.", "known_error": "It was about 4% under the measured density in 32 chalcogenide glasses and films.", "g_per_cm3": 4.98}, "thermal_conductivity": {"method": "Calculated by the harmonic theory of Allen and Feldman, in r²SCAN+rVV10 without spin, by our plane-wave PAW DFT code. That relaxed the cell's atoms again at its volume, to 0.003 eV/Å, and found its force constants by perturbation theory, at 300 eV and Γ. They were interpolated to 4×4×4 wavevectors. The long-ranged forces of the Born charges are left out in this cell, where the filled and empty levels at that k-point, which may be a defect's, lie within 0.5 eV, and the levels there are smeared by 0.05 eV. A mode's diffusivity sums its couplings to the others by the heat flux, and we gave that sum's delta function a Gaussian's standard deviation of 0.39 meV, which is four spacings of the lower half of the modes. The modes have Bose–Einstein statistics, and the structure is frozen at every temperature. Anharmonicity, the long free paths of sound waves, any electrons' heat and a film's interfaces are left out.", "known_error": "It usually reads low, and it failed its check on changes. For about 35 chalcogenide glasses and films at room temperature, it gave a median of about 0.75 of the measured value, and 0.6 to 1.15 for eight in ten. Most bulk selenides read about 0.7, as did Ge₂Sb₂Te₅, the best-measured film, while one laboratory's films and two Te-rich glasses mostly read high. It followed the changes among bulk Ge–Ga–Se glasses, but among like tellurides it did worse than assuming none. Other temperatures are unchecked, and many such glasses soften or crystallise below 600 K.", "at_300_k_w_per_m_k": 0.142, "along_x_y_and_z_at_300_k_w_per_m_k": [0.123, 0.159, 0.144], "by_temperature_w_per_m_k": {"100 K": 0.13, "150 K": 0.137, "200 K": 0.14, "250 K": 0.141, "300 K": 0.142, "400 K": 0.143, "500 K": 0.143, "600 K": 0.143}}, "run_times": ["r²SCAN+rVV10 relaxation, perturbation theory and Allen–Feldman sums in our DFT code (102 atoms): 1,035 s on 16 vCPUs (AMD EPYC)."]}